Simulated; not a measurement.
{"material": "amorphous Si₉₅Zn₅ oxide", "family": "silicate glasses and oxynitrides", "design": {"base": "Si", "second": "Zn", "second_percent": 5, "third": null, "third_percent": 0, "fourth": null, "fourth_percent": 0, "nitrogen": 0}, "nominal_atomic_percent": {"O": 66.1, "Si": 32.2, "Zn": 1.69}, "method": "One cell of this glass, which learned potentials quenched from the melt and DFT then relaxed. One cell's values scatter about the glass's. Springs kept the hot anions from pairing. So fast a quench leaves more disorder than a real glass has, and the composition may really crystallise or unmix. VASP then calculated the cells in r²SCAN+rVV10 at one k-point, without spin. A cell counts as relaxed if no force is over 0.15 eV/Å. A learned potential proposes how the ions follow a strain or a field, and directions in which it slides are pinned. That can leave one cell's modulus a fifth too high. The moduli are Voigt's averages, an upper bound. Neighbours are counted within 1.32 times the cation's usual distance to its three nearest anions, and their means are over the cations. The mean bond length averages each kind of bond's median. The formation energy is from the elements' crystals and molecules, whose runs had their own cutoff and k-meshes, with no correction. The electrons' responses are plain r²SCAN's. The spectrum is of independent electrons on a finer mesh, with the empty bands raised by HSE06's shift. Tauc's line is fitted where α is 30,000 to 200,000 per cm, and no gap is given where it ends well below the cells' lowest transitions. The index is at 633 nm, from ε∞ in a finite field, with that spectrum's dispersion.", "check_against_measurements": {"summary": "Against measurements on dense films and bulk glasses of oxides and oxynitrides, this method's mean error, and its root-mean-square error in a change, were: density 1% low and 5% (45 cases); Young's modulus 18% low and 21% (29 cases); index 1% high and 3% (34 cases); dielectric constant κ 3% low and 37% (76 cases); Tauc gap 13% low and 23% (31 cases, and 1 with no value). Over amorphous materials of all sorts, they were 1% high and 2% for 50 bond lengths, and 1% high and 13% for 53 coordination numbers. No formation energy or thermal conductivity was compared.", "properties": {"density": {"bar": "met", "least_change_taken_as_resolved": "12%"}, "Young's modulus": {"bar": "missed, with an error in a change of 21% (23% among films), against a bar of 11% and 64% for predicting no change", "least_change_taken_as_resolved": "26%"}, "refractive index": {"bar": "missed, with an error in a change of 4.1% among films, against a bar of 3.5% and 19% for predicting no change", "least_change_taken_as_resolved": "7%"}, "dielectric constant κ": {"bar": "missed, with an error in a change of 37% (45% among films), against a bar of 15% and 90% for predicting no change", "least_change_taken_as_resolved": "57%"}, "Tauc gap": {"bar": "missed, with an error in a change of 23%, against a bar of 9% and 39% for predicting no change", "least_change_taken_as_resolved": "26%"}, "mean bond length": {"bar": "missed, with an error in a change of 2.7% among films, against a bar of 2% and 22% for predicting no change", "least_change_taken_as_resolved": "4%"}, "mean coordination number": {"bar": "missed, with an error in a change of 13% (15% among films), against a bar of 10% and 69% for predicting no change", "least_change_taken_as_resolved": "17%"}}}, "atoms_in_the_cell": {"O": 66, "Si": 32, "Zn": 2}, "density_g_per_cm3": 2.413, "youngs_modulus_gpa": 76.984, "mean_coordination": 3.941, "mean_bond_length_angstrom": 1.626, "formation_energy_ev_per_atom": -2.91, "static_dielectric_constant": 4.503, "refractive_index": 1.494, "tauc_gap_ev": 6.534, "bulk_modulus_gpa": 43.529, "shear_modulus_gpa": 31.937, "electronic_dielectric_constant": 2.207, "hse06_gap_between_levels_at_gamma_ev": 6.471, "failures": [], "structure_from_the_learned_potential": {"cubic_cell_side_angstrom": 11.298, "positions_angstrom": {"O": [[11.142, 7.651, 5.563], [5.846, 0.464, 0.676], [0.46, 9.409, 0.06], [7.307, 7.043, 10.502], [3.295, 6.006, 0.764], [6.3, 9.581, 3.932], [0.199, 4.201, 10.013], [2.418, 0.674, 7.469], [8.705, 6.319, 5.499], [4.13, 10.428, 2.176], [0.221, 7.269, 9.926], [6.669, 4.446, 5.684], [2.663, 8.376, 9.838], [2.71, 8.269, 1.814], [2.107, 0.972, 5.028], [6.838, 5.231, 1.098], [11.175, 0.268, 4.185], [0.898, 10.792, 9.147], [0.797, 6.776, 1.026], [7.44, 4.294, 10.146], [0.967, 2.667, 3.361], [3.838, 10.558, 5.773], [8.984, 3.49, 5.798], [2.559, 5.871, 9.473], [5.333, 8.357, 9.727], [0.345, 2.001, 8.462], [9.349, 2.777, 9.34], [1.043, 0.192, 1.931], [7.191, 3.193, 7.869], [3.479, 1.384, 0.93], [9.484, 4.769, 1.51], [8.415, 0.577, 0.543], [11.025, 0.674, 11.107], [5.122, 5.514, 10.3], [11.047, 9.298, 2.778], [9.752, 10.077, 9.803], [5.4, 8.548, 6.241], [10.041, 6.95, 3.336], [4.055, 9.893, 8.211], [10.13, 1.761, 1.997], [8.649, 11.152, 7.677], [0.044, 2.48, 5.749], [10.337, 9.067, 7.492], [9.832, 7.906, 0.876], [7.32, 1.602, 5.884], [3.301, 3.725, 10.898], [6.17, 10.91, 7.017], [10.964, 5.05, 5.004], [1.161, 2.582, 0.737], [7.068, 1.508, 9.875], [7.736, 2.807, 1.932], [1.363, 7.61, 7.661], [2.09, 5.978, 3.155], [7.906, 8.697, 8.549], [4.147, 8.302, 3.913], [7.8, 4.962, 3.447], [6.322, 6.871, 4.512], [10.734, 4.27, 7.553], [8.243, 10.479, 5.279], [2.05, 9.914, 3.721], [3.936, 10.4, 10.831], [1.264, 9.885, 6.288], [7.943, 0.397, 3.054], [8.514, 9.089, 2.899], [2.451, 1.518, 9.904], [7.096, 10.009, 10.546]], "Si": [[0.402, 8.591, 6.77], [0.722, 1.639, 4.554], [10.202, 6.536, 4.885], [6.939, 8.517, 9.86], [8.539, 1.402, 1.922], [7.741, 2.911, 9.352], [4.314, 0.002, 0.831], [7.491, 3.169, 6.297], [4.89, 9.965, 6.842], [11.288, 7.86, 0.128], [9.151, 9.742, 8.339], [1.516, 0.945, 8.747], [7.352, 5.659, 4.806], [2.258, 6.725, 1.76], [3.305, 9.261, 2.929], [7.097, 0.284, 10.976], [7.766, 10.242, 3.75], [2.601, 2.34, 11.269], [6.658, 5.558, 10.819], [10.518, 3.823, 6.03], [10.817, 3.318, 8.879], [11.176, 10.556, 10.377], [0.661, 10.539, 3.181], [3.556, 5.296, 10.646], [7.6, 0.102, 6.454], [7.986, 4.433, 1.947], [0.189, 1.353, 1.206], [9.834, 8.292, 2.465], [3.993, 9.266, 9.691], [5.581, 8.299, 4.643], [1.704, 7.236, 9.198], [2.36, 11.1, 6.114]], "Zn": [[10.607, 4.532, 0.195], [1.257, 4.429, 3.427]]}}, "structure_relaxed_by_dft": {"cubic_cell_side_angstrom": 11.279, "positions_angstrom": {"O": [[11.132, 7.656, 5.543], [5.839, 0.445, 0.686], [0.463, 9.39, 0.076], [7.301, 7.043, 10.475], [3.223, 5.951, 0.788], [6.255, 9.568, 3.946], [0.288, 4.23, 9.974], [2.384, 0.712, 7.419], [8.703, 6.311, 5.505], [4.093, 10.389, 2.159], [0.201, 7.275, 9.884], [6.705, 4.416, 5.673], [2.651, 8.355, 9.847], [2.641, 8.246, 1.782], [2.137, 0.967, 4.958], [6.874, 5.247, 1.103], [11.155, 0.273, 4.209], [0.908, 10.77, 9.135], [0.738, 6.722, 0.993], [7.351, 4.281, 10.109], [0.932, 2.673, 3.326], [3.85, 10.561, 5.742], [9.013, 3.382, 5.661], [2.554, 5.865, 9.453], [5.328, 8.374, 9.676], [0.301, 1.991, 8.455], [9.373, 2.808, 9.503], [1.056, 0.205, 1.954], [7.373, 3.16, 7.837], [3.469, 1.383, 0.919], [9.521, 4.736, 1.486], [8.41, 0.562, 0.559], [11.028, 0.681, 11.111], [5.098, 5.568, 10.332], [10.98, 9.313, 2.762], [9.744, 10.068, 9.798], [5.335, 8.498, 6.223], [10.03, 6.94, 3.323], [3.988, 9.873, 8.176], [10.114, 1.745, 2.024], [8.648, 11.155, 7.669], [0.155, 2.515, 5.765], [10.344, 9.076, 7.479], [9.783, 7.906, 0.858], [7.265, 1.564, 5.869], [3.325, 3.71, 10.855], [6.168, 10.833, 7.037], [10.958, 5.049, 5.016], [1.163, 2.604, 0.733], [7.069, 1.502, 9.864], [7.729, 2.809, 1.926], [1.378, 7.61, 7.637], [1.995, 5.997, 3.175], [7.907, 8.693, 8.517], [4.126, 8.247, 3.86], [7.844, 4.962, 3.441], [6.316, 6.847, 4.496], [10.604, 4.238, 7.56], [8.227, 10.427, 5.281], [2.02, 9.857, 3.722], [3.92, 10.395, 10.798], [1.275, 9.883, 6.261], [7.918, 0.389, 3.062], [8.453, 9.047, 2.896], [2.432, 1.524, 9.872], [7.102, 9.988, 10.53]], "Si": [[0.419, 8.593, 6.749], [0.743, 1.647, 4.535], [10.193, 6.536, 4.877], [6.935, 8.51, 9.826], [8.523, 1.397, 1.934], [7.766, 2.904, 9.37], [4.298, 11.278, 0.827], [7.532, 3.125, 6.25], [4.862, 9.929, 6.826], [11.238, 7.85, 0.109], [9.154, 9.741, 8.327], [1.495, 0.95, 8.714], [7.359, 5.646, 4.795], [2.191, 6.699, 1.762], [3.265, 9.219, 2.902], [7.095, 0.277, 10.965], [7.728, 10.214, 3.751], [2.597, 2.343, 11.236], [6.645, 5.565, 10.81], [10.508, 3.796, 6.022], [10.801, 3.326, 8.91], [11.171, 10.547, 10.375], [0.645, 10.524, 3.189], [3.537, 5.29, 10.636], [7.58, 0.076, 6.452], [8.021, 4.43, 1.938], [0.199, 1.372, 1.231], [9.788, 8.281, 2.452], [3.968, 9.256, 9.665], [5.545, 8.262, 4.625], [1.697, 7.226, 9.176], [2.366, 11.098, 6.075]], "Zn": [[10.74, 4.596, 0.226], [1.152, 4.452, 3.489]]}}, "run_times": ["melt and quench on the learned potential PET-MAD-S 1.6 (with VASP's single points, to correct its pressure), 6 runs (100 to 101 atoms): 3,277 to 8,249 s each on 4 vCPUs (AMD EPYC, Intel Xeon).", "r²SCAN+rVV10 relaxation in VASP, 6 runs (100 to 101 atoms): 782 to 1,248 s each on 16 vCPUs (AMD EPYC, Intel Xeon).", "r²SCAN response to a field in VASP, 4 runs (100 to 101 atoms): 673 to 1,471 s each on 16 vCPUs (AMD EPYC, Intel Xeon).", "r²SCAN response to a field in VASP (again, by damped steps, as the Born charges had missed their sum rule), 2 runs (100 to 101 atoms): 1,385 to 2,430 s each on 16 vCPUs (AMD EPYC).", "r²SCAN+rVV10 force constants in VASP, 4 runs (100 to 101 atoms): 1,100 to 1,558 s each on 16 vCPUs (AMD EPYC).", "r²SCAN+rVV10 elastic constants in VASP, 6 runs (100 to 101 atoms): 1,368 to 2,342 s each on 16 vCPUs (AMD EPYC, Intel Xeon).", "HSE06 levels in VASP, 4 runs (100 to 101 atoms): 155 to 209 s each on 16 vCPUs (AMD EPYC, Intel Xeon).", "r²SCAN optical spectrum in VASP, 4 runs (100 to 101 atoms): 340 to 589 s each on 16 vCPUs (AMD EPYC, Intel Xeon)."]}